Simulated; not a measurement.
{"formula": "BaAg5Al7", "space_group": "Imm2", "property": "electric field gradients and quadrupole couplings", "method": {"name": "r²SCAN", "program": "dft", "known_error": "In our tests on 74 crystals, 83 quadrupole couplings of various elements lay typically 10% from the measured ones, and within 25% four times in five, though small ones can be far off."}, "notes": ["The gradients are for atoms at rest. Vzz is the tensor's principal value of largest size. A coupling is the size of eQVzz/h, for the isotope's tabulated quadrupole moment Q (Stone, IAEA, INDC(NDS)-0833, 2021). A site's number counts its element's sites in the structure's order."], "caution": "Some of these results are doubtful; see the notes after them.", "values": {"sites": {"Ba": {"Vzz_1e21_V_per_m2": 2.04, "asymmetry": 0.84, "isotope": "137Ba", "quadrupole_coupling_size_MHz": 11.6, "highest_NQR_line_MHz": 6.48}, "Ag1": {"Vzz_1e21_V_per_m2": -4.26, "asymmetry": 0.69}, "Ag2": {"Vzz_1e21_V_per_m2": -2.24, "asymmetry": 0.47}, "Al1": {"Vzz_1e21_V_per_m2": 1.98, "asymmetry": 0.74, "Vzz_axis": "along a", "isotope": "27Al", "quadrupole_coupling_size_MHz": 7.02, "highest_NQR_line_MHz": 1.94}, "Al2": {"Vzz_1e21_V_per_m2": -2.17, "asymmetry": 0.81, "Vzz_axis": "along c (towards a neighbouring Al)", "isotope": "27Al", "quadrupole_coupling_size_MHz": 7.69, "highest_NQR_line_MHz": 2.1}, "Al3": {"Vzz_1e21_V_per_m2": 1.43, "asymmetry": 0.28, "Vzz_axis": "along c", "isotope": "27Al", "quadrupole_coupling_size_MHz": 5.06, "highest_NQR_line_MHz": 1.49}, "Al4": {"Vzz_1e21_V_per_m2": 1.08, "asymmetry": 0.16, "Vzz_axis": "at 75° to its shortest bond (to Ag)", "isotope": "27Al", "quadrupole_coupling_size_MHz": 3.82, "highest_NQR_line_MHz": 1.14}, "Al5": {"Vzz_1e21_V_per_m2": 1.71, "asymmetry": 0.98, "isotope": "27Al", "quadrupole_coupling_size_MHz": 6.06, "highest_NQR_line_MHz": 1.61}}}, "structure": {"cell": {"a": 5.495, "b": 9.465, "c": 9.343}, "sites": [["Ba", "2a", 0, 0, 0], ["Ag", "2b", 0, 0.5, 0.2765], ["Ag", "8e", 0.2486, 0.2576, 0.7499], ["Al", "2a", 0, 0, 0.3587], ["Al", "2a", 0, 0, 0.6422], ["Al", "2b", 0, 0.5, 0.7437], ["Al", "4d", 0, 0.2652, 0.4979], ["Al", "4d", 0, 0.3574, 0.0094]], "relaxed_in": "r²SCAN", "starting_structure": "a calculated one from the Alexandria database"}, "ground_state": {"method": "r²SCAN", "program": "dft", "energy_above_hull_meV_per_atom": 28, "magnetic_order": "none"}, "notes_on_the_results": {"notes": ["By Löwdin's projections, Al1's p orbital along the axis of Vzz holds 0.66 electrons, and the two across it 0.80 each on average; Al2's p orbital along the axis of Vzz holds 0.84 electrons, and the two across it 0.75 each on average; Al5's p orbital along the axis of Vzz holds 0.66 electrons, and the two across it 0.82 each on average. These counts move charge from anions to cations, so they compare only between sites with like neighbours, and to about 0.03 electron. In our tests an imbalance of under 0.2 electron followed the gradient poorly.", "At Ba, Ag1 and Ag2, a coarser mesh of k-points may change the gradient by up to a quarter, or by 0.04 × 10²¹ V/m² where it is small.", "Where the asymmetry is near 1, Vzz's sign and axis say little."]}, "run_times": {"this_property": ["r²SCAN single point with electric field gradients, 2 runs (13 atoms): 14 s (360 k-points) and 21 s (768 k-points) on 16 vCPUs (AMD EPYC).", "r²SCAN single point (13 atoms, 360 k-points): 19 s on 16 vCPUs (AMD EPYC).", "Together these used 14 vCPU-minutes."]}}